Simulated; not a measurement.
{"formula": "Cu2GeS3", "space_group": "Cc", "property": "relaxed structure and ground state", "method": {"name": "r²SCAN-L", "program": "VASP 6.6.1", "in_general": "The crystal is relaxed with density functional theory in VASP, a plane-wave PAW code, using r²SCAN-L, a meta-GGA functional that takes the density's Laplacian in place of the orbitals' kinetic energy, with spin. DFT starts from a learned potential's guess (PET-MAD or PET-OMat) where that lies near the starting structure, and from the starting structure too where the guess goes far. A few collinear magnetic orders are tried wherever a moment survives, and the relaxation keeps the starting symmetry unless such an order lowers it. All this is at 0 K, for perfectly ordered crystals, without zero-point energy, spin–orbit coupling, a Hubbard U or long-range dispersion forces. VASP gives the energies, forces and stresses, and our own optimiser moves the atoms and the cell, with the stress corrected for the finite cutoff. With moments it converges badly in VASP at these settings. In our tests on 16 small magnets a tenth of its runs failed, and only four crystals had a result after four or more hours on 16 CPUs. Four elements that it doesn't take here converged in it to energies that seem too low by over 0.1 eV per atom, and a compound could do the same.", "caveats": ["In our tests this functional took one or more elements, which it isn't run on, to energies that seem too low by over 0.1 eV per atom. A compound could do the same."]}, "values": {"volume_Å3_per_atom": 18.53, "density_g_per_cm3": 4.42, "formation_energy_eV_per_atom": -0.377, "band_gap_eV": 0.23, "least_direct_gap_eV": 0.23, "magnetic_order": "none"}, "structure": {"cell": {"a": 6.448, "b": 11.266, "c": 6.474, "beta": 108.99}, "sites": [["Cu", "4a", 0, 0.0851, 0], ["Cu", "4a", 0.0065, 0.2526, 0.5002], ["Ge", "4a", 0.0217, 0.4126, 0.0183], ["S", "4a", 0.3809, 0.0821, 0.1329], ["S", "4a", 0.3829, 0.2468, 0.6267], ["S", "4a", 0.3857, 0.4153, 0.1242]], "relaxed_in": "r²SCAN-L", "starting_structure": "a calculated one from the Materials Project", "before_relaxation": {"space_group": "Cc", "cell": {"a": 6.418, "b": 11.203, "c": 6.44, "beta": 109.07}, "sites": [["Cu", "4a", 0, 0.085, 0], ["Cu", "4a", 0.0053, 0.2519, 0.5002], ["Ge", "4a", 0.0206, 0.4126, 0.0192], ["S", "4a", 0.3801, 0.0823, 0.1335], ["S", "4a", 0.3818, 0.2471, 0.6272], ["S", "4a", 0.3846, 0.4156, 0.1247]]}}, "notes_on_the_results": {"notes": ["Relaxed Cu₂GeS₃: space group Cc, 12 atoms in the primitive cell, 18.53 Å³ per atom, 4.42 g/cm³", "Neighbours: Cu1 has 4 S (2 at 2.29, 1 at 2.30 and 1 at 2.32 Å) [CuS₄ tetrahedron, angles 106 to 113°]. Cu2 has 4 S (2 at 2.29, 1 at 2.30 and 1 at 2.31 Å) [CuS₄ tetrahedron]. Ge has 4 S (2 at 2.22, 1 at 2.34 and 1 at 2.36 Å) [GeS₄ tetrahedron, angles 105 to 114°]. S1 has 2 Cu at 2.31 and 2.32 Å and 2 Ge at 2.34 and 2.36 Å. S2 has 1 Ge at 2.22 Å and 3 Cu (2 at 2.29 and 1 at 2.30 Å). S3 has 1 Ge at 2.22 Å and 3 Cu (2 at 2.29 and 1 at 2.30 Å). The shortest Cu–Ge distance is 3.60 Å, Cu–Cu 3.67 Å and Ge–Ge 3.79 Å.", "Formation energy: −0.377 eV per atom, from fcc Cu (space group Fm-3m), Ge (space group Fd-3m) and orthorhombic S₈ (space group Fddd).", "Magnetism: no moments survive from a start with parallel spins.", "Band gap (r²SCAN-L): 0.23 eV, direct, at Γ."]}, "run_times": {"this_calculation": ["VASP, r²SCAN-L single point (12 atoms, 3×3×3 k-mesh, spin-polarised, light settings): 3.0 min on 4 vCPUs (AMD EPYC).", "VASP, r²SCAN-L single point, 2 runs (12 atoms): 2.7 min (96 k-points) and 3.7 min (128 k-points) on 16 vCPUs (AMD EPYC).", "The learned potential PET-OMat, finite-difference Hessian to precondition DFT's relaxation (12 atoms): 7 s on 4 vCPUs (AMD EPYC).", "VASP, r²SCAN-L relaxation (12 atoms, 45 k-points, 3 steps): 4.0 min on 16 vCPUs (AMD EPYC).", "VASP, r²SCAN-L single point with band energies (12 atoms, 96 k-points, bands at 240 k-points): 8.9 min on 16 vCPUs (AMD EPYC).", "Together these used 5.3 vCPU-hours."]}}